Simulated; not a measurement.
{"formula": "LaMgIr", "space_group": "P-62m", "property": "optical response and colour of a metal", "method": {"name": "r²SCAN", "program": "dft", "known_error": "In our tests on 21 metals, its reflectance near 633 nm missed the measured one by 4 percentage points in the median, but by 19 to 28 in copper, TiN and AuAl₂, and in an earlier test by 38 in VN."}, "notes": ["The spectrum is that of independent particles, without local fields or spin–orbit coupling. The free electrons' damping isn't calculated, but taken as 0.1 eV. The transitions between bands are smeared by 0.1 eV, and their lifetimes, which would smooth peaks and dips, are left out.", "A reflectance is a flat surface's at normal incidence, and the colour is that of its mirror reflection in daylight. They and ε are means over polarisations. The film is free-standing and has that mean ε, and the sunlight is AM1.5G. The sphere is far smaller than the wavelength, and a value for a range is a mean over photon energy.", "r²SCAN misplaces the f levels of La, so the transitions from or to them are unreliable.", "The lowest plasmon is taken as the first energy at which ε₁ rises through zero with an ε₂ under 2, or under 5 if that zero is sharp. The strongest peak of energy loss can lie far higher. Over 8 eV ε₁ often grazes zero, so the plasmon can be many eV wide, and another zero could have counted. Its energy hasn't been tested against measurement."], "caution": "The crystal's structure or ground state is in some doubt; see the notes after the results.", "structure": {"cell": {"a": 7.462, "c": 4.191}, "sites": [["La", "3f", 0.4146, 0, 0], ["Mg", "3g", 0.764, 0, 0.5], ["Ir", "1a", 0, 0, 0], ["Ir", "2d", "1/3", "2/3", 0.5]], "relaxed_in": "r²SCAN", "starting_structure": "a calculated one from the Open Quantum Materials Database"}, "values": {"unscreened_plasma_energy_of_free_electrons_eV": 2.5, "least_unscreened_plasma_energy_over_polarisations_eV": 2.36, "polarisation_of_plasmon_and_onset": "along c", "lowest_plasmon_eV": 12.31, "interband_onset_eV": null, "reflectance_percent": {"450 nm": 53, "550 nm": 53, "633 nm": 53, "650 nm": 53}, "permittivity_at_633_nm": {"ε1": 0.24, "ε2": 20}, "interband_ε2": {"0.5 eV": 71, "0.75 eV": 61, "1 eV": 54, "1.25 eV": 31, "1.5 eV": 23, "2 eV": 20, "3 eV": 15, "5 eV": 7.7}, "colour_CIELAB": {"L*": 78, "a*": -1, "b*": 0, "C*": 1}, "sunlight_absorbed_by_an_opaque_piece_percent": 41, "daylight_through_a_10_nm_film_percent": 23, "width_of_hyperbolic_range_eV": 0.0, "absorption_of_a_small_sphere_in_water_um2_per_um3": {"400 to 700 nm": 15, "700 to 1350 nm": 5.2}, "mean_interband_ε2_from_800_to_2500_nm": 47}, "ground_state": {"method": "r²SCAN", "program": "dft", "energy_above_hull_meV_per_atom": 11, "magnetic_order": "none"}, "notes_on_the_results": {"notes": ["The free electrons' plasma energy is 2.50 eV (2.4 across c and 2.8 along c). The plasmon is given for light polarised along c, where the crystal conducts best. That polarisation's ε₁ first rises through zero at 0.32 eV, but with an ε₂ of 108 that is too damped to count as a plasmon. The lowest zero that is sharp, or has little loss, is the plasmon at 12.31 eV.", "Up to 8 eV, the mean ε₂ of the transitions between bands has a local peak of 3.5 at 7.6 eV. For light polarised along c, the ε₂ of the transitions between bands is already over 1 at 0.3 eV, the lowest energy that is looked at, so no onset is given. A clear window, in which it stays under 1 just above the plasmon, is looked for only where the plasmon lies under 5 eV.", "At 633 nm, by axis, ε is 1.1 + 17i across c and −1.6 + 26i along c. Depending on the polarisation, it reflects 50% across c and 59% along c, a contrast of 9 points.", "The absorption of a small sphere of it in water has no strong, clear peak between 0.5 and 5 eV, but rises to 68 μm² per μm³ by 5 eV. The sphere's plasmon needs ε₁ near −3.5 and a small ε₂.", "From 1.14 eV to 1.80 eV, ε₁ is negative for one polarisation and positive for another, and that is the widest of several such stretches. But to count as hyperbolic it has to be larger in size than ε₂ in both, and no such range is 0.05 eV wide. Within that stretch it comes nearest at 1.60 eV, where ε is −4.7 + 18i across c and 6.9 + 27i along c.", "The remaining notes are on the crystal's structure and ground state.", "The crystal lies 11 meV per atom above another structure of this formula, one built by analogy with a form of LaMgRh, in space group Pnma."]}, "run_times": {"this_property": ["r²SCAN single point with independent-particle optics (9 atoms, 396 k-points, 167 bands, k·p interpolation between the k-points): 2.2 min on 4 vCPUs (Intel Xeon)."]}}